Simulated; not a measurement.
{"formula": "Cs2Ce(BO3)2", "space_group": "R-3m", "property": "Bader charges", "method": {"name": "r²SCAN, with Bader's analysis of the density", "program": "our DFT code", "known_error": "In our tests on over 100 crystals, our DFT code's and VASP's mean charges of an element differed by 0.01 e in the median, and by about 0.3 e at most, in perchlorates, where our DFT code's match a calculation with all the electrons."}, "notes": ["A Bader charge is not an oxidation state: in a salt it's usually smaller, and in an alloy it also counts how the atoms share the space.", "Our own script averages the atoms' charges, and gives any maximum of the density on a bond between two like atoms of a non-metal or metalloid to those atoms.", "The remaining notes are on the crystal's structure and ground state.", "The gap in r²SCAN is typically 20 to 30% too narrow, by our tests."], "values": {"mean_charges_e": {"Cs": 0.86, "Ce": 2.47, "B": 2.4, "O": -1.5}, "mean_basin_volumes_Å3": {"Cs": 32.1, "Ce": 15.9, "B": 1.8, "O": 16.8}}, "structure": {"cell": {"a": 5.609, "c": 20.359}, "sites": [["Cs", "6c", 0, 0, 0.2119], ["Ce", "3a", 0, 0, 0], ["B", "6c", 0, 0, 0.3959], ["O", "18h", 0.1424, 0.8576, 0.6032]], "relaxed_in": "r²SCAN", "starting_structure": "a calculated one from the Alexandria database"}, "ground_state": {"method": "r²SCAN", "program": "our DFT code", "energy_above_hull_meV_per_atom": 27, "magnetic_order": "none"}, "run_times": {"this_property": ["Our DFT code, r²SCAN single point with Bader charges (11 atoms, 245 k-points): 23 s on 4 vCPUs (Intel Xeon)."]}}